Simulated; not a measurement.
{"formula": "ZnBeTe2", "space_group": "Pmn2_1", "property": "point defect", "of": {"defect": "interstitial Te"}, "method": {"name": "HSE06 supercell at one k-point, with the atoms held where r²SCAN+rVV10 left them after a search in PBEsol, and corrected for its size", "program": "VASP 6.6.1, with our DFT code for the band gap and the permittivities, and pydefect 0.10.1 for the correction"}, "notes": ["Charges from +2 to −2 were calculated, in a supercell of 48 atoms whose images lie 10.2 Å apart. There, at one mean-value k-point, away from Γ, VASP relaxed 17 defect structures with PBEsol, and then, with r²SCAN+rVV10, the best at each charge that the defect held. A relaxation stops, often at its first step in the second functional, once it is predicted to gain under 4 meV more in the first or 8 meV in the second, and that gain is counted. One that runs out of steps may have up to 50 meV left. The size correction (after Kumagai and Oba) uses a static permittivity of 9.2 to 9.4 by axis.", "Each charge's spin was chosen at a k-point that splits degenerate levels, and in PBEsol unless another came close there, so a higher one may be the true one. Only its likeliest places were calculated, so a lower one may have been missed. Only the nearest neighbours are listed, so longer bonds may be left out.", "The remaining notes are on the crystal's structure and ground state.", "The gap in r²SCAN+rVV10 is typically 20 to 30% too narrow, by our tests.", "With spin–orbit coupling a gap in r²SCAN+rVV10 is usually too narrow, so it needn't be nearer the real one than the gap without."], "caution": "Some of these results are doubtful; see the notes after them.", "values": {"host_band_gap_eV": 2.63, "stable_charges": [1, 0, -2], "transition_levels": [{"charges": "+1/0", "above_valence_band_eV": 0.24, "below_conduction_band_eV": 2.39}, {"charges": "0/-2", "above_valence_band_eV": 2.35, "below_conduction_band_eV": 0.28}]}, "structure": {"cell": {"a": 4.134, "b": 8.298, "c": 5.859}, "sites": [["Zn", "2a", 0, 0.1342, 0], ["Be", "2a", 0, 0.6169, 0.0014], ["Te", "2a", 0, 0.3887, 0.2672], ["Te", "2a", 0, 0.8625, 0.229]], "relaxed_in": "r²SCAN+rVV10", "starting_structure": "a calculated one from the Alexandria database"}, "ground_state": {"method": "r²SCAN+rVV10", "program": "our DFT code", "energy_above_hull_meV_per_atom": 13, "magnetic_order": "none"}, "notes_on_the_results": {"notes": ["VASP then ran HSE06 on five of the defect's structures and on the perfect cell, with the atoms held. Those are the states that were stable in r²SCAN or might become so, and the hybrid hasn't tested any other charge. The valence-band top is the perfect cell's highest level, moved by r²SCAN's step from its k-point to the true top, and the gap of 2.6 eV is HSE06's by our DFT code. These values leave out spin–orbit coupling, which narrows the ground state's gap by 0.25 eV.", "As the Fermi level rises through the gap, the defect's charge goes from +1 to 0, then −2. (+1/0) lies 0.24 eV above the valence-band top and 2.39 eV below the conduction-band bottom. (0/−2) lies 2.35 eV above the valence-band top and 0.28 eV below the conduction-band bottom. It takes more than one electron at once (negative U), and there the charge −1 lies 0.14 eV higher.", "Counting from the valence-band top, the study from r²SCAN+rVV10's energies, in the same gap, has (+1/0) at 0.31 eV; (0/−2) at 2.28 eV.", "At a charge of −2, it has 1 Be at 2.34 Å and 2 Zn at 2.54 Å, and 2 Te atoms have moved 0.7 to 0.9 Å away from it. At a charge of 0, it has 1 Be at 2.30 Å, 1 Te at 2.63 Å and 1 Zn at 2.72 Å, and one Te atom has moved 1.1 Å away from it. At a charge of +1, with one unpaired electron and 53% of the atoms' spin on two Te, it has 1 Be at 2.33 Å, 1 Te at 2.63 Å and 1 Zn at 2.83 Å, and one Te atom has moved 1.0 Å away from it.", "That near the conduction-band bottom, and at so high a charge, (0/−2) may not lie in the gap at all, given the error of the correction for the cell's size.", "HSE06 often makes so wide a gap too narrow, by a few tenths of an eV or, in the widest, by over 2 eV, so levels may lie further from one edge or both than is given, and one just inside the true gap may be missed."], "on_the_method": {"known_error": "This sort of defect wasn't checked systematically, but donors' levels deeper than 0.1 eV were 0.3 eV from measured ones on average, and anion vacancies' 0.5 eV."}}, "run_times": {"this_property": ["Our DFT code, r²SCAN single point, 2 runs (8 atoms): 7 s (48 k-points) and 15 s (210 k-points) on 4 vCPUs (AMD EPYC).", "Our DFT code, r²SCAN single point with band energies, 2 runs (8 atoms, 48 k-points): 13 s (bands at 18 k-points) and 26 s (bands at 87 k-points) on 4 vCPUs (AMD EPYC).", "Our DFT code, HSE06 single point with band energies (8 atoms, 64 k-points, bands at 1 k-point): 46 s on 16 vCPUs (Intel Xeon).", "Our DFT code, r²SCAN single point with band energies (8 atoms, 108 k-points, bands at 4 k-points): 11 s on 4 vCPUs (Intel Xeon).", "Our DFT code, r²SCAN DFPT Γ-point phonons, permittivity and Born charges with their ground state (8 atoms, 80 k-points, 350-point k-mesh for the density and further k-points of its own for the field's response): 74 s on 16 vCPUs (Intel Xeon).", "pydefect, finite-size charge corrections, 33 runs: 1 to 4 s each on 4 vCPUs (AMD EPYC), summing to 85 s.", "Its runs, timed or not, include those on the perfect crystal, and the semilocal search for the defect's structures."]}}